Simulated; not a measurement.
{"material": "amorphous SiO₂/largely crystalline HfO₂ with an oxide layer of Lu", "family": "dipole layers between amorphous silica and largely crystalline hafnia", "design": {"dopant": "Lu", "codopant": null, "share": 50}, "added_cations_1e14_per_cm2": {"Lu": 7.26}, "method": "Learned potentials made this structure. NEP89 quenched the two films, and PET-MAD relaxed them, and then, with every mass set to 25 u, melted the middle of the stack at 5000 K, held it at 3200 K for 4.5 ps, cooled it to 1400 K in 9 ps and then to 100 K, and relaxed it. r²SCAN at 500 eV (PAW, Γ point, dipole correction) then relaxed it for up to 12 steps, towards 0.12 eV/Å. Atoms tagged 0 stayed where the potentials put them, and those tagged 2 moved as one body. The undoped stacks' and crystalline oxides' values were calculated beforehand in the DFT code, with the same PAW files. A threshold shift is the vacuum step of a blank, which is the same stack with a layer of HfO₂, less this stack's.", "check_against_measurements": "This method missed its check: for six elements, differences between mean shifts were 0.32 V off, where 0.25 was allowed and predicting no change gives 0.44. That supports a large change's direction, and not its size. The other quantities are unchecked. No measured shift was compared for Lu.", "limits": "There is no silicon channel, gate metal or fixed charge, and the layer was put at the interface by hand. The potentials have no explicit long-range electrostatics. PET-MAD's energies favour large dipoles more than r²SCAN's do, so it probably exaggerates differences between layers. The slab's free faces can set its gap. The melt's height is fixed by an assumed volume for each oxide, which the added thickness mostly repeats.", "note": "This is one small glass. Its step scatters from glass to glass by 0.6 to 1.2 V, depending on the layer, so only the mean of many is a prediction. A state's shares are as the DFT code divides it among the atoms, and another division would give other shares.", "zero_of_the_shifts": "The blank only adds HfO₂ to HfO₂, which should shift nothing, yet its vacuum step lies 0.26 ± 0.05 V from that of the stack with no layer, for an unknown cause. So the zero of these shifts is unsure by about that much, and those from the blank were mostly more negative than the measured ones. This layer's mean shift is negative from the blank and positive from the stack with no layer, so the calculation doesn't show which way it moves a threshold.", "threshold_shift_of_all_cells_V": {"mean": -0.252, "standard_error": 0.076, "cells": 128, "mean_from_the_stack_with_no_layer": 0.013}, "r2SCAN": {"vacuum_step_hafnia_less_silica_eV": -1.693, "slab_gap_eV": 4.037, "highest_filled_state_shares": {"Si": 0.0, "O": 0.83, "Hf": 0.01, "Lu": 0.15}, "lowest_empty_state_shares": {"Si": 0.0, "O": 0.4, "Hf": 0.6, "Lu": 0.0}, "threshold_shift_V": 0.3, "largest_force_left_eV_per_angstrom": 0.09, "dopants": {"Lu": {"effective_coordination_number": 5.02, "oxygen_bond_angstrom": 2.19, "share_of_its_oxygens_on_Si": 0.35, "share_of_its_oxygens_on_Hf": 0.58}}, "Si_O_Si_bridges": 44, "oxygens_on_one_Si": 8, "O_O_bonds": 0}, "structure_from_the_learned_potentials": {"cell_angstrom": [10.5, 10.5, 29.0], "elements": "Si O O O O O O O O O Si Si O Si O O O O O Si O O Si Si Si O O Si O O O O O Si Si Si Si O O O Si O Si O O Si O Si O O O O O O O Si Si O O Si O Si Si O O Si O O O O O Si Hf Hf O Hf Hf O O O Hf O Hf O O O O O O O O O O O Hf Hf O O O O O O O O O O O Hf O O O Hf O Hf Hf O Hf O O Hf O Hf Hf O O Hf O O Hf O O Hf Hf O Hf O O O Hf O Hf O O Hf Lu Lu O Lu O Lu O O O O Lu O Lu O O O O O Lu Lu", "tags": "01001000000011111010000110011010001111010101011010101011001001100001111011121212221222222221112211222112122112121211121212221112211121211112122111111111111111111111", "positions_angstrom": [[1.001, 0.464, 6.318], [1.233, 8.911, 12.294], [0.733, 9.462, 5.692], [10.414, 1.648, 5.977], [5.71, 7.281, 12.25], [9.079, 9.995, 8.656], [3.467, 5.588, 7.531], [7.79, 6.24, 5.33], [2.524, 7.428, 5.705], [0.857, 7.606, 7.643], [3.625, 1.691, 6.782], [9.263, 5.832, 5.913], [7.091, 3.83, 12.766], [2.815, 8.936, 12.285], [4.605, 1.162, 13.251], [8.626, 6.961, 11.222], [9.326, 4.523, 11.696], [1.061, 4.887, 7.88], [1.237, 1.505, 12.95], [0.24, 6.236, 8.273], [2.949, 3.075, 7.269], [9.174, 3.035, 8.01], [0.988, 7.881, 6.041], [9.124, 5.606, 10.531], [2.259, 3.812, 11.198], [4.939, 6.402, 5.382], [7.831, 2.153, 5.952], [0.307, 1.789, 11.66], [0.031, 6.058, 9.852], [4.55, 7.909, 7.462], [4.975, 1.295, 10.427], [6.599, 3.22, 8.01], [0.977, 0.293, 7.924], [2.572, 4.368, 8.143], [8.303, 3.253, 11.892], [0.046, 10.192, 9.235], [9.092, 8.509, 11.16], [7.741, 9.223, 10.573], [10.41, 6.859, 5.32], [3.404, 7.775, 11.329], [3.802, 6.824, 6.497], [7.868, 2.616, 10.417], [9.294, 2.764, 6.386], [8.067, 4.939, 9.503], [5.089, 1.95, 6.114], [4.988, 7.804, 10.894], [2.82, 4.338, 9.764], [7.906, 3.385, 8.987], [0.852, 3.098, 10.865], [3.947, 0.714, 8.015], [3.146, 10.369, 11.574], [9.305, 6.053, 7.537], [0.206, 0.739, 10.446], [6.349, 5.993, 7.492], [2.196, 4.57, 12.638], [4.067, 1.173, 11.726], [7.565, 9.588, 8.986], [6.233, 4.165, 5.555], [10.391, 8.782, 10.159], [6.339, 5.727, 5.886], [6.504, 0.295, 8.76], [4.973, 0.215, 9.228], [0.229, 8.714, 13.533], [2.498, 0.951, 5.87], [7.126, 8.416, 7.967], [6.422, 2.822, 6.423], [9.533, 4.225, 5.661], [0.698, 7.289, 14.188], [5.568, 6.875, 9.703], [3.321, 2.626, 11.66], [4.956, 9.246, 9.974], [5.906, 7.376, 8.197], [1.69, 3.498, 19.542], [8.741, 3.214, 19.538], [1.632, 3.128, 15.266], [8.654, 7.227, 23.251], [5.018, 8.552, 19.46], [1.651, 8.481, 21.666], [3.395, 9.814, 19.912], [1.654, 0.506, 21.861], [3.403, 9.893, 22.15], [5.153, 8.481, 21.668], [5.189, 3.189, 16.266], [10.406, 6.077, 23.674], [3.403, 3.27, 23.621], [8.654, 5.754, 21.865], [10.404, 8.517, 23.623], [5.152, 3.23, 21.665], [6.899, 3.269, 23.621], [6.903, 8.519, 23.626], [3.405, 0.83, 23.675], [2.906, 6.465, 15.847], [3.454, 4.543, 20.074], [9.726, 3.809, 14.424], [3.404, 4.642, 22.15], [10.404, 9.892, 22.153], [3.162, 2.179, 19.052], [8.636, 9.542, 17.846], [10.404, 3.268, 23.619], [6.902, 0.83, 23.68], [1.654, 3.232, 21.665], [6.898, 9.09, 20.047], [10.374, 4.557, 20.034], [3.404, 6.079, 23.677], [10.138, 5.81, 16.195], [8.653, 8.481, 21.668], [5.155, 0.505, 21.861], [10.119, 0.544, 18.191], [4.677, 4.137, 14.552], [5.152, 5.756, 21.862], [8.258, 1.417, 18.942], [6.903, 9.892, 22.155], [1.366, 7.683, 17.545], [1.655, 7.226, 23.248], [5.03, 3.384, 19.486], [5.281, 7.268, 17.865], [3.593, 0.525, 17.911], [8.652, 0.505, 21.866], [1.567, 10.355, 18.104], [5.154, 1.977, 23.248], [3.232, 7.329, 19.398], [8.653, 1.977, 23.25], [5.153, 7.227, 23.251], [6.902, 6.08, 23.675], [9.481, 1.23, 16.466], [1.971, 8.274, 15.685], [1.686, 4.935, 18.104], [10.404, 0.829, 23.675], [1.655, 1.978, 23.248], [0.018, 7.286, 19.672], [10.323, 9.788, 19.982], [1.597, 8.621, 19.404], [6.902, 4.642, 22.15], [3.354, 9.525, 16.396], [10.404, 4.642, 22.149], [0.2, 2.202, 19.155], [6.877, 4.096, 19.964], [7.037, 2.711, 16.001], [8.748, 8.414, 19.525], [1.656, 5.756, 21.858], [10.256, 5.884, 18.166], [3.4, 8.52, 23.62], [8.653, 3.231, 21.666], [3.381, 6.13, 17.763], [7.186, 0.701, 17.191], [7.001, 7.696, 16.674], [9.316, 8.913, 12.739], [4.711, 10.157, 14.848], [5.537, 2.05, 18.091], [6.018, 5.518, 13.458], [0.556, 9.687, 14.799], [6.53, 9.593, 15.74], [7.01, 6.052, 15.261], [8.375, 6.927, 18.212], [10.488, 1.866, 14.709], [3.331, 8.839, 13.837], [0.909, 5.112, 14.616], [9.323, 2.028, 12.404], [5.305, 10.046, 18.165], [8.945, 4.268, 17.894], [4.075, 1.52, 15.97], [4.686, 4.523, 17.726], [3.114, 2.819, 13.872], [8.409, 4.469, 15.837]]}, "structure_after_r2SCAN": {"cell_angstrom": [10.5, 10.5, 29.0], "elements": "Si O O O O O O O O O Si Si O Si O O O O O Si O O Si Si Si O O Si O O O O O Si Si Si Si O O O Si O Si O O Si O Si O O O O O O O Si Si O O Si O Si Si O O Si O O O O O Si Hf Hf O Hf Hf O O O Hf O Hf O O O O O O O O O O O Hf Hf O O O O O O O O O O O Hf O O O Hf O Hf Hf O Hf O O Hf O Hf Hf O O Hf O O Hf O O Hf Hf O Hf O O O Hf O Hf O O Hf Lu Lu O Lu O Lu O O O O Lu O Lu O O O O O Lu Lu", "tags": "01001000000011111010000110011010001111010101011010101011001001100001111011121212221222222221112211222112122112121211121212221112211121211112122111111111111111111111", "positions_angstrom": [[1.001, 0.464, 6.318], [1.165, 9.299, 12.248], [0.733, 9.462, 5.692], [10.414, 1.648, 5.977], [5.607, 7.44, 12.213], [9.079, 9.995, 8.656], [3.467, 5.588, 7.531], [7.79, 6.24, 5.33], [2.524, 7.428, 5.705], [0.857, 7.606, 7.643], [3.625, 1.691, 6.782], [9.263, 5.832, 5.913], [7.094, 3.909, 12.733], [2.75, 9.19, 12.218], [4.619, 1.353, 13.172], [8.578, 6.966, 11.187], [9.349, 4.54, 11.644], [1.061, 4.887, 7.88], [1.267, 1.65, 12.916], [0.24, 6.236, 8.273], [2.949, 3.075, 7.269], [9.174, 3.035, 8.01], [0.988, 7.881, 6.041], [9.11, 5.622, 10.497], [2.208, 3.926, 11.16], [4.939, 6.402, 5.382], [7.831, 2.153, 5.952], [0.324, 1.844, 11.617], [0.025, 6.086, 9.851], [4.55, 7.909, 7.462], [5.006, 1.442, 10.359], [6.599, 3.22, 8.01], [0.977, 0.293, 7.924], [2.572, 4.368, 8.143], [8.306, 3.305, 11.877], [0.042, 10.201, 9.237], [9.05, 8.514, 11.125], [7.699, 9.235, 10.565], [10.41, 6.859, 5.32], [3.283, 7.961, 11.296], [3.802, 6.824, 6.497], [7.874, 2.628, 10.42], [9.294, 2.764, 6.386], [8.047, 4.949, 9.481], [5.089, 1.95, 6.114], [4.875, 7.922, 10.86], [2.821, 4.435, 9.75], [7.906, 3.385, 8.987], [0.861, 3.123, 10.774], [3.947, 0.714, 8.015], [3.142, 10.585, 11.469], [9.305, 6.053, 7.537], [0.172, 0.763, 10.44], [6.349, 5.993, 7.492], [2.073, 4.702, 12.576], [4.086, 1.369, 11.653], [7.565, 9.588, 8.986], [6.233, 4.165, 5.555], [10.372, 8.782, 10.157], [6.339, 5.727, 5.886], [6.504, 0.295, 8.76], [4.978, 0.286, 9.225], [0.164, 8.928, 13.449], [2.498, 0.951, 5.87], [7.126, 8.416, 7.967], [6.422, 2.822, 6.423], [9.533, 4.225, 5.661], [0.756, 7.529, 14.041], [5.487, 6.948, 9.707], [3.343, 2.817, 11.623], [4.913, 9.345, 9.985], [5.906, 7.376, 8.197], [1.482, 3.986, 19.39], [8.529, 3.72, 19.392], [1.562, 3.366, 15.217], [8.444, 7.769, 23.087], [4.837, 9.061, 19.296], [1.44, 9.024, 21.503], [3.208, 10.343, 19.743], [1.443, 1.049, 21.698], [3.192, 10.436, 21.986], [4.942, 9.024, 21.505], [5.076, 3.602, 16.168], [10.196, 6.62, 23.511], [3.192, 3.813, 23.458], [8.443, 6.297, 21.701], [10.193, 9.059, 23.46], [4.941, 3.773, 21.501], [6.689, 3.812, 23.457], [6.692, 9.062, 23.462], [3.194, 1.373, 23.511], [2.822, 6.818, 15.819], [3.254, 5.086, 19.884], [9.707, 4.079, 14.294], [3.193, 5.184, 21.986], [10.193, 10.434, 21.989], [2.952, 2.695, 18.869], [8.506, 10.048, 17.742], [10.193, 3.811, 23.456], [6.692, 1.372, 23.516], [1.443, 3.774, 21.502], [6.702, 9.621, 19.879], [10.162, 5.087, 19.872], [3.193, 6.622, 23.514], [9.998, 6.179, 16.018], [8.442, 9.024, 21.505], [4.945, 1.048, 21.697], [9.932, 1.052, 18.091], [4.55, 4.395, 14.396], [4.942, 6.298, 21.698], [8.063, 1.918, 18.81], [6.692, 10.435, 21.991], [1.195, 8.097, 17.433], [1.444, 7.769, 23.085], [4.843, 3.883, 19.333], [5.114, 7.708, 17.776], [3.37, 0.992, 17.78], [8.442, 1.048, 21.702], [1.364, 10.841, 17.972], [4.943, 2.52, 23.085], [3.047, 7.854, 19.301], [8.442, 2.52, 23.086], [4.942, 7.77, 23.087], [6.691, 6.623, 23.511], [9.315, 1.688, 16.34], [1.864, 8.599, 15.591], [1.478, 5.38, 17.943], [10.193, 1.372, 23.512], [1.444, 2.521, 23.085], [-0.182, 7.789, 19.513], [10.125, 10.29, 19.85], [1.397, 9.105, 19.256], [6.691, 5.185, 21.986], [3.141, 9.954, 16.298], [10.194, 5.185, 21.986], [-0.019, 2.713, 19.06], [6.671, 4.63, 19.817], [6.894, 3.063, 15.889], [8.554, 8.909, 19.372], [1.445, 6.299, 21.695], [10.065, 6.366, 17.999], [3.189, 9.063, 23.457], [8.442, 3.774, 21.503], [3.218, 6.542, 17.751], [7.007, 1.095, 17.094], [6.814, 7.947, 16.492], [9.233, 8.944, 12.692], [4.616, 10.449, 14.81], [5.373, 2.52, 18.002], [5.955, 5.642, 13.313], [0.366, 9.905, 14.734], [6.426, 9.887, 15.665], [6.835, 6.236, 15.153], [8.201, 7.415, 18.049], [10.414, 2.124, 14.606], [3.271, 9.121, 13.768], [0.89, 5.363, 14.551], [9.347, 2.094, 12.402], [5.102, 10.532, 17.983], [8.727, 4.755, 17.75], [3.993, 1.911, 15.828], [4.551, 4.98, 17.58], [3.048, 2.952, 13.838], [8.337, 4.736, 15.667]]}, "run_times": ["melt and quench of 2 cells with the learned potential PET-MAD, 64 runs (164 atoms): 2,737 to 4,659 s each on 4 vCPUs (AMD EPYC, Intel Xeon).", "r²SCAN relaxation, 128 runs (164 atoms): 130 to 1,307 s each on 16 vCPUs (AMD EPYC, Intel Xeon).", "HSE06 single point, 4 runs (164 atoms): 473 to 563 s each on 16 vCPUs (AMD EPYC)."]}